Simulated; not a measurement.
{"step": "Rh(acac)(cod)* → Rh(cyclo[CH2CH2CHCHCH2CHCHCH])(acac)* + H*", "covered_by": "H*, 16 in the cell, or 10.2 a nm²", "abbreviations": {"acac": "acetylacetonate, C5H7O2", "cod": "1,5-cyclooctadiene, C8H12"}, "face": "Rh(111)", "about": "Part of a network of reactions for the thermal atomic layer deposition of Rh on itself. The slab was cut from the crystal at rev-vdW-DF2's lattice (a = 3.811 Å), and is 6.6 Å thick, with its lowest 50% of atoms held. In rev-vdW-DF2's tests of this slab with Cl, CO and an adatom, a finer k-mesh than the energies' moved an energy of adsorption by up to 0.01 eV (0.6%), a wider cell (where the site was the same) by 0.04 eV (2.1%), and more held layers by 0.06 eV (3.0%), where the percentages are of those energies' mean size. The clean slab has no moment in rev-vdW-DF2, but r²SCAN+rVV10 has a magnetic state that is 3 meV an atom lower, which isn't used.", "method": "Plane-wave PAW DFT in our DFT code. rev-vdW-DF2 made the structures and vibrations, from starts that learned potentials proposed, and r²SCAN+rVV10, optB88-vdW and RPBE are single points on those structures. optB88-vdW is close kin to rev-vdW-DF2, so their agreement shows little. RPBE has no dispersion, so it binds large fragments too weakly, to the slab and to each other. A star marks what is adsorbed. Energies are electronic, with no zero-point energy unless they say so. PET-MAD ran with D3 dispersion. The slab is Rh100, with its lowest 50 atoms held, in a cell of 1.57 nm² by 25 Å, with a dipole correction. Its k-mesh is 2×2 shifted for structures and 3×3 for energies, which are extrapolated from a Gaussian smearing of 0.2 eV. Each energy had a search for lower electronic states. rev-vdW-DF2's also tested for a magnet, and the other methods have spin only where it found one. In a bond or a structure the slab's atoms are marked (s) and the layer's (l), and z is from the slab's highest atom under the layer alone. Atoms count as bonded within 1.22 times the sum of their covalent radii plus 0.1 Å, and hollows of different stacking aren't told apart. Wavenumbers are with the slab held still, so by the reduced mass the stretch of a bond to one of its atoms is too low, by up to about half where that atom is much the lighter. The layer is held still too, so the stretch of a heavy atom's bond to one of its light atoms can be several times too low. The layer's copies are spectators, and whatever the equation names is added to them. Every structure has that same count, which stay whole on the slab but are arranged anew, and its energy is taken against the layer alone, as its own search arranged it, which needn't be the lowest way. What is added can squeeze the spectators into the rest of a small cell, which can cost more than on a wide face at this coverage. Only a metal atom that is added, bare or in a complex, may bond to spectators, and not if one of its ligands is their like. Any other bond to one counts as another species, and so as another step. Whether such a layer would form, or last at a process's temperature, isn't tested here. Each reactant and product is at its lowest found, in a cell of its own with the whole layer. But Rh(acac)(cod)* was sought by landing the free molecule, so a lower form may lie behind a barrier. A path may pass through such a form, and the values still count from the given one.", "the_layer_alone_in_rev-vdW-DF2": {"copies_by_their_bonds": {"H to 3 Rh": 16}}, "search": "The learned potential PET-MAD began 18 scans and 40 guesses with the bonds half made, tried tops in 64 further arrangements of the spectators, and refined the lowest. DFT tried 3 of its lowest paths, and a lower one may exist. Moves between sites, of the spectators too, are taken to be faster than the step.", "known_errors": ["Against 15 barriers of small molecules on Ru, Rh, Ir and NiAl, derived from measurements (three are those of functionals that match molecular beams, one of them RPBE), the mean absolute error was 0.41 eV (46% of the mean size) in rev-vdW-DF2, 0.50 (55%) in r²SCAN+rVV10, 0.35 (39%) in optB88-vdW and 0.16 (18%) in RPBE. On average rev-vdW-DF2 put the 7 from the gas 0.56 eV (77%) too low, the 5 splittings on the surface 0.29 eV (31%) too low and the 3 recombinations 0.28 eV (22%) too high. In rev-vdW-DF2, 29 differences between them of over 0.2 eV (0.87 on average) were 58% off, and 86% had the right sign. So rev-vdW-DF2 missed our pass mark (0.2 eV and 25%, with differences under 50% off and 85% right in sign). RPBE met it. Trends between faces are barely tested. No measured case had a halogen, a precursor or a large ligand, or was on Mo or a silicide.", "In all 26 whole reactions that were checked against tabulated enthalpies (of metal halides, carbonyls and RuO₄), all four methods put the way from the gaseous precursor to the film too far uphill, by a mean 1.6 to 1.9 eV a molecule (47% to 57% of the mean size). Their spread doesn't show this error, and how it's shared among the steps is unknown.", "That check is of clean faces. Among spectators only two values were checked, water's binding among O on Ru and CO's barrier to burning among O on Rh (with 0.44 of a layer, against the measured 0.5), and the mean absolute error was 0.18 eV (20% of the mean size) in rev-vdW-DF2, 0.33 (37%) in r²SCAN+rVV10, 0.18 (21%) in optB88-vdW and 0.27 (30%) in RPBE. These are too few for a pass.", "A lower arrangement may exist. A fragment that is no step's reactant has seldom had such a start.", "Of 161 random states and tops on covered faces, a search twice as long from another seed found one lower by over 0.1 eV for 29 (18%), by 1.12 eV at most, and only a higher one for 25. It found one for 1 of the 2 that had none.", "In 14 random cases with no spin in the narrower cells, VASP's r²SCAN+rVV10 gave the saddles' heights over their two ends within 0.008 eV of this program's on average (1.0% of their mean size), and 0.04 eV at worst."], "outcome": "The top is a saddle that was converged on DFT's forces, with a negative curvature along its mode. DFT relaxations from its two sides gave the structures before and after it. Those could stop at 0.05 eV/Å, so either may be a shelf and no true minimum.", "top_above_the_reactants_eV": {"covered": {"rev-vdW-DF2": 0.92, "r²SCAN+rVV10": 0.88, "optB88-vdW": 1.05, "RPBE": 1.27, "range": "0.39 eV, 38% of their mean size (0.17 eV without RPBE)"}, "clean": {"rev-vdW-DF2": 0.74, "r²SCAN+rVV10": 0.71, "optB88-vdW": 0.89, "RPBE": 1.06}}, "top_above_the_free_molecule_eV": {"covered": {"rev-vdW-DF2": -1.42, "r²SCAN+rVV10": -2.14, "optB88-vdW": -1.37, "RPBE": 2.15, "range": "4.29 eV, 242% of their mean size (0.77 eV without RPBE)", "signs": "differ, but only by RPBE's"}, "clean": {"rev-vdW-DF2": -1.95, "r²SCAN+rVV10": -2.67, "optB88-vdW": -1.85, "RPBE": 1.56}}, "rise_of_the_top_from_the_clean_face_eV": {"rev-vdW-DF2": 0.53, "r²SCAN+rVV10": 0.52, "optB88-vdW": 0.48, "RPBE": 0.59, "range": "0.11 eV, 21% of their mean size (0.05 eV without RPBE)", "signs": "agree"}, "rates": {"about": "By transition-state theory, at kT/h over the highest in free energy of the top and the two sides, with no tunnelling, diffusion or count of equivalent paths. Where two fragments meet, a constant is per site, and is to be multiplied by both coverages. The adsorbate's atoms vibrate harmonically on a rigid slab, with imaginary modes and those under 50 cm⁻¹ raised to that, which understates the entropy of what is loosely bound. They leave out the layer's own vibrations and the entropy of its arrangements. The products apart have no energy here, so no rise to them is counted.", "°C": [200, 300, 400], "forward": {"rev-vdW-DF2_zero_point_change_to_the_top_eV": -0.19, "rev-vdW-DF2_prefactor_over_the_top_at_300_°C_per_s": "2.5e+12", "log10_rate_constant_per_s": {"rev-vdW-DF2": [4.6, 6.0, 7.0], "r²SCAN+rVV10": [5.0, 6.4, 7.3], "optB88-vdW": [3.2, 4.8, 6.0], "RPBE": [0.9, 2.9, 4.4], "range": [4.1, 3.5, 2.9], "range_without_RPBE": [1.8, 1.6, 1.3]}}, "from_the_gas": {"about": "Of an ideal gas that is trapped at every collision, and then either leaves or takes this step, on 15 sites a nm². It assumes a free way to where the path begins, which may be a ready hole in the layer, so the real chance may be orders of magnitude lower.", "collisions_per_site_and_s_at_10_Pa": [4600.0, 4200.0, 3800.0], "log10_chance_per_collision_if_the_way_in_is_free": {"rev-vdW-DF2": [0.0, 0.0, 0.0], "r²SCAN+rVV10": [0.0, 0.0, 0.0], "optB88-vdW": [0.0, 0.0, 0.0], "RPBE": [-29.2, -25.4, -22.8], "range": [29.2, 25.4, 22.8], "range_without_RPBE": [0.0, 0.0, 0.0]}}}, "in_rev-vdW-DF2": {"apart": {"Rh(acac)(cod)*": "Rh to 2 Rh; C to 1 Rh (×3); O to 1 Rh (×2)", "H*": "H to 3 Rh"}, "along_the_path": {"before": {"eV_against_the_top_on_the_structures_mesh": -0.92, "parting_C23–H24_Å": 1.11, "bonded": "Rh to 2 Rh; C to 1 Rh (×3); O to 1 Rh (×2)"}, "top": {"eV_against_the_top_on_the_structures_mesh": 0.0, "parting_C23–H24_Å": 1.62, "bonded": "Rh to 2 Rh; C to 1 Rh (×4); O to 1 Rh (×2); H to 2 Rh"}, "after": {"eV_against_the_top_on_the_structures_mesh": -0.32, "parting_C23–H24_Å": 2.29, "bonded": "Rh to 2 Rh; C to 1 Rh (×4); O to 1 Rh (×2); H to 3 Rh"}}, "at_the_top": {"bonds_to_the_slab_Å": {"Rh1–Rh(s)": [2.94, 3.02], "C6–Rh(s)": [2.23], "O7–Rh(s)": [2.17], "C8–Rh(s)": [2.17], "C10–Rh(s)": [2.17], "O15–Rh(s)": [2.1], "C23–Rh(s)": [2.43], "H24–Rh(s)": [1.69, 1.9]}, "own_bonds_Å": {"C2–C6": 1.51, "Rh1–O7": 2.09, "C6–O7": 1.37, "C6–C8": 1.44, "C8–C10": 1.47, "C10–C11": 1.52, "Rh1–O15": 2.1, "C10–O15": 1.39, "Rh1–C16": 2.12, "Rh1–C18": 2.16, "C16–C18": 1.41, "C18–C20": 1.52, "C20–C23": 1.53, "Rh1–C26": 2.14, "C23–C26": 1.49, "Rh1–C28": 2.11, "C26–C28": 1.42, "C28–C30": 1.52, "C16–C33": 1.51, "C30–C33": 1.54}, "bader_charge_e": -0.33, "bader_charges_e": {"Rh1": 0.65, "C2": 0.03, "C6": 0.51, "O7": -1.02, "C8": -0.09, "C10": 0.47, "C11": 0.03, "O15": -1.0, "C16": -0.06, "C18": -0.1, "C20": 0.04, "C23": -0.07, "C26": -0.09, "C28": -0.07, "C30": 0.06, "C33": 0.06}, "work_function_eV": {"the_layer_alone": 5.46, "with_it": 4.08}, "wavenumbers_cm-1": "794i 54 75 91 98 108 118 122 178 179 185 198 233 245 250 254 276 288 296 319 334 343 364 385 407 409 427 441 479 488 525 527 561 576 615 649 665 689 772 801 802 812 828 846 851 852 880 894 930 935 949 979 985 992 995 996 1005 1033 1056 1063 1132 1145 1164 1177 1193 1193 1220 1238 1249 1273 1285 1316 1339 1340 1344 1355 1392 1397 1404 1413 1417 1421 1426 1427 1457 1465 1572 2828 2898 2900 2902 2924 2947 2957 2962 2969 2985 2990 2993 2994 3017 3021 3022 3032 3037", "to_the_nearest_spectators_Å": ["H27–H(l) 2.06", "H25–H(l) 2.21", "H19–H(l) 2.23"], "structure_Å": "Rh1 0.00 0.00 2.59; C2 -1.97 3.68 2.90; H3 -1.77 3.47 3.97; H4 -1.21 4.39 2.55; H5 -2.97 4.13 2.80; C6 -1.86 2.37 2.15; O7 -0.56 1.95 2.07; C8 -3.02 1.52 2.12; H9 -3.92 1.98 2.53; C10 -3.09 0.05 2.07; C11 -3.94 -0.61 3.14; H12 -3.43 -0.48 4.12; H13 -4.05 -1.68 2.94; H14 -4.93 -0.14 3.21; O15 -1.88 -0.62 1.91; C16 1.15 0.85 4.16; H17 0.89 1.92 4.16; C18 2.04 0.44 3.15; H19 2.41 1.23 2.48; C20 2.90 -0.82 3.20; H21 3.13 -1.10 4.24; H22 3.88 -0.61 2.73; C23 2.22 -1.99 2.49; H24 2.39 -1.12 1.13; H25 2.71 -2.96 2.66; C26 0.75 -2.00 2.70; H27 0.20 -2.70 2.05; C28 0.05 -1.66 3.89; H29 -0.98 -2.03 3.92; C30 0.69 -1.38 5.24; H31 0.03 -1.78 6.03; H32 1.64 -1.92 5.33; C33 0.88 0.13 5.46; H34 1.69 0.34 6.18; H35 -0.04 0.56 5.89; Rh(s) -1.37 -0.21 -0.09; Rh(s) 1.29 -0.12 -0.05; Rh(s) -2.70 2.22 0.09; Rh(s) -0.05 2.17 -0.02; Rh(s) -3.99 -0.13 0.10; Rh(s) 2.61 -2.47 0.14; H(l) -1.41 -3.30 0.90; H(l) 4.06 -3.30 0.95; H(l) 4.00 1.40 0.93"}}, "notes": ["The two faces' tops are bound in unlike ways, so their difference includes a change of path.", "In RPBE the reactant lies above the free molecule at this structure, so barriers and rates from that state mean little there."], "doubts": ["The barrier to getting through the layer from the gas has no estimate here, and may be what limits this step."], "run_times": ["a search for a fragment's layers with the learned potential PET-MAD (137 atoms): 1,607 s on 16 vCPUs (AMD EPYC).", "anneals by molecular dynamics, and relaxations with a learned potential, and not DFT (116 atoms): 69 s on one shared H100.", "relaxations with a learned potential, and not DFT (116 atoms): 1 s on one shared H100.", "rev-vdW-DF2 relaxation of a slab in our DFT code, 4 runs (116 atoms): 57 to 90 s each on 16 vCPUs (AMD EPYC).", "rev-vdW-DF2 single point on a slab in our DFT code, with a search for lower electronic states, 4 runs (116 to 151 atoms): 55 to 1,840 s each on 16 vCPUs (AMD EPYC, Intel Xeon).", "a search for a fragment's poses with the learned potential PET-MAD (135 atoms): 2,110 s on 16 vCPUs (AMD EPYC).", "a search for a step's saddles with the learned potential PET-MAD, 2 runs (135 to 151 atoms): 2,109 to 2,892 s each on 16 vCPUs (AMD EPYC).", "a search for a fragment's poses among spectators with the learned potential PET-MAD (151 atoms): 1,781 s on 16 vCPUs (Intel Xeon).", "rev-vdW-DF2 search for a saddle and its ends in our DFT code, with the learned potential PET-MAD choosing the steps (151 atoms): 2,449 s on 16 vCPUs (AMD EPYC).", "r²SCAN+rVV10 single point on a slab in our DFT code, with a search for lower electronic states, 2 runs (116 to 151 atoms): 367 to 377 s each on 16 vCPUs (AMD EPYC, Intel Xeon).", "optB88-vdW single point on a slab in our DFT code, with a search for lower electronic states, 2 runs (116 to 151 atoms): 78 to 253 s each on 16 vCPUs (AMD EPYC, Intel Xeon).", "RPBE single point on a slab in our DFT code, with a search for lower electronic states, 2 runs (116 to 151 atoms): 70 to 217 s each on 16 vCPUs (AMD EPYC, Intel Xeon).", "rev-vdW-DF2 force constants of an adsorbate by finite differences in our DFT code, 6 runs (151 atoms): 1,548 to 2,224 s each on 16 vCPUs (AMD EPYC, Intel Xeon)."]}